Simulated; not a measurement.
{"formula": "Mg14MnBi", "space_group": "P-6m2", "property": "altermagnetism and spin splitting", "method": {"name": "r²SCAN", "program": "dft", "known_error": "Its classing of a given order agreed with a second analysis for all 137 antiferromagnets in our tests, so it is as sure as the calculated order and structure."}, "notes": ["The values leave out spin–orbit coupling.", "The remaining notes are on the crystal's structure and ground state.", "r²SCAN can give a metal moments that are too large, or that the real one lacks, and can choose the wrong order."], "values": {"is_altermagnet": false, "largest_spin_moment_within_a_sphere_μB": 4.27}, "structure": {"cell": {"a": 6.343, "c": 10.293}, "sites": [["Mg", "2g", 0, 0, 0.2491], ["Mg", "3j", 0.8336, 0.1664, 0], ["Mg", "3k", 0.8335, 0.1665, 0.5], ["Mg", "6n", 0.4995, 0.5005, 0.2406], ["Mn", "1c", "1/3", "2/3", 0], ["Bi", "1d", "1/3", "2/3", 0.5]], "relaxed_in": "r²SCAN", "starting_structure": "a calculated one from the Alexandria database"}, "ground_state": {"method": "r²SCAN", "program": "dft", "energy_above_hull_meV_per_atom": 57, "magnetic_order": "antiferromagnetic"}, "notes_on_the_results": {"notes": ["In the calculated order, spins are parallel out to 6.34 Å, and opposed in all of the Mn–Mn pairs at 10.29 Å and in none at 10.99 Å. The real crystal's pattern can be another.", "It isn't an altermagnet, since a translation takes one spin's atoms to the other's, which makes the two spins' bands the same at every k-point. None of the orders that were searched is one."]}}